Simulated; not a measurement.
{"title": "Selective deposition: binding and first reactions of SiH₃Cl [chlorosilane] on amorphous Si₃N₄ with 4.3 NH₂ and 4.3 NH per nm²", "notation": "A star marks what is bound to the surface.", "series": [{"series": "Selective deposition: SiH₃Cl [chlorosilane] on each surface", "what_changes": "the surface"}, {"series": "Selective deposition: each precursor on amorphous Si₃N₄ with 4.3 NH₂ and 4.3 NH per nm²", "what_changes": "the precursor"}], "method": {"slab": "The slab was cut from a glass that learned NEP potentials quenched from the melt, and that r²SCAN+rVV10 relaxed to zero stress. Its lower part is held, and the cut bonds there are capped with H. The learned PET-MAD-S 1.6 annealed both the glass and the slab's top, and r²SCAN+rVV10 then chose among several forms. For this record DFT relaxed all but the 39 held atoms of the slab's 105 (Si₃₁N₄₆H₂₈), in a periodic cell of 10.73 by 10.87 Å at 87° (1.16 nm²) that is 27.5 Å high.", "dft": "Plane-wave PAW DFT, with a cutoff of 510 eV (around which the plane waves fade out), the Γ point alone, Gaussian smearing of 0.01 eV and a dipole correction. Each gas is one molecule in a box, at the same cutoff. Structures were converged on r²SCAN+rVV10's own forces, to 0.03 eV/Å unless a doubt says otherwise, by our optimiser, in which a learned potential only chooses the next point. Each energy is then a single point with a search for lower electronic states, magnetic ones included. The values in HSE06-D3(BJ), optB88-vdW, rev-vdW-DF2 and ωB97M-V are such single points on r²SCAN+rVV10's structures, and not those methods' own minima or saddles. The values on a finer k-mesh are single points on the same structures.", "search_for_poses": "Poses of the whole molecule were proposed by the learned potential PET-MAD-S 1.6.0 and another learned potential, from 208 starts and by brief heating. DFT relaxed 6 of the lowest. The bound state is the lowest that stayed whole, of those and of the reactions' own starts, and a lower one may exist.", "search_for_reactions": "The sorts of reaction were chosen by rule, from the molecule's groups and the face's sites. Each was searched with the potential PET-MAD (PET-MAD-S 1.6, learned from r²SCAN without spin), with D3(BJ) added, from many docked starts at a few sites of each kind and from the lowest poses, by climbing from half-made bonds and by driving them. A second search with a learned potential proposed further paths. DFT followed the likeliest paths of the likeliest sorts, going by their tops and by how firmly their products are held. A product is its own path's, and a lower one may lie at another site. A saddle has a negative curvature in DFT, and was followed down on both sides. No barrier was searched for between the gas, the bound state and a path's own start. A lower path, or another reaction altogether, may exist.", "warnings": "The optimiser's points go through the program's interface for dynamics, which can warn of a trajectory's energy whenever the search jumps to an unrelated structure. A real change of electronic state at a given structure shows against its single point, and is then listed as a doubt.", "states": "All of these are r²SCAN+rVV10's, unless a key names another method. An atom's number is its place in the cell, and a bonded neighbour is any atom within about 1.3 times the sum of the covalent radii, which at a saddle can be a mere contact. Energies count from the surface before the step, with any arriving gas far away. An imaginary wavenumber is from DFT's curvature along a direction that the optimiser's model gave, so its size is a lower limit. A slab's gap and edges are those of the whole thin slab at its k-points, surface states and underside included, so they aren't the material's own. Where a molecule has no bound empty level, its LUMO is a state of its box. The dipole is the whole cell's, and is positive where its positive end is on top. Lists of vibrations hold the other atoms still, and so can give a smaller imaginary one. Positions are those of the molecule and the atoms that hold it, with the vacuum along +z."}, "known_errors": ["This method's transition states missed our check against measurements: r²SCAN+rVV10 put 18 of 19, mostly of small molecules on silicon and metals, lower against the gas than experiments do, and was off by 0.38 eV on average (76% of their mean size, or 3.7 decades in a rate at 250 °C), and rev-vdW-DF2 by 0.30 eV (59%). A second check judged r²SCAN+rVV10's mean errors by pass marks that we fixed beforehand. Its measurements are mostly of small molecules, and its desorptions mostly of weakly bound ones, near 200 K. The 55 free-energy barriers to desorption from metals were 22% off, mostly too high, which passes, but is no better than guessing one value for all (rev-vdW-DF2 was 30% off, mostly too low, and misses). Without Au and Ag r²SCAN+rVV10's error is 32%, which would miss. The 31 on bare oxides and graphite were 18% off, which passes (rev-vdW-DF2 was 29% off, and misses). The 20 prefactors of desorption were 1.5 decades off, mostly too high, which only just passes, but is no better than guessing one value for all. The 16 free-energy barriers to a first reaction on metals were 26% off, mostly too low, which misses (rev-vdW-DF2 was 26% off, mostly too low, and misses). The 14 free-energy barriers to a layer's decomposition on metals were 51% off, mostly too high, which misses, and is no better than guessing one value for all (rev-vdW-DF2 was 50% off, and misses). The worst was four times too high, in a perfect layer that left its fragments no free site, and 3 more layers gave no value. The 10 chances that a precursor reacts at a collision were 4.2 decades off, too high in 8, which misses, and is no better than guessing one value for all (rev-vdW-DF2 was 4.0 decades off, too high in 8, and misses). About half of those references are our estimates from the dose that saturates a face, whereas the calculation is for its best site. The 12 chances that H₂ or CH₄ reacts at a collision with a metal were 1.6 decades off, too high in 12, which passes (rev-vdW-DF2 was 1.0 decades off, too high in 10, and passes). The 43 full layers' densities were 27% off, which misses. On metals the outcome was right for 42 of 43 molecules that react on heating, and 18 of 27 that leave whole, which misses. Another 5 of its slowest cases hadn't ended. No rate was checked for a precursor of Mo, Ru or Hf, on a native oxide, or for any precursor on a layer.", "In r²SCAN+rVV10, 39 bound states moved by 0.02 eV on average (1% of the binding), and by 0.2 eV at most. The tops of 34 fastest reactions moved by 0.11 eV (11% of the barrier): four were lower by 0.1 to 0.5 eV, and three were higher, the worst by 0.8 and 1.2 eV. Once a slower reaction's top fell by 0.5 eV, which made it the fastest. Both searches share their potentials and their rules for sites, so they can miss the same path.", "Outside the rates, energies are electronic ones, extrapolated to no smearing, with no zero-point, thermal or entropy terms and no spin–orbit coupling. They hold for this slab and coverage, and the slab's size wasn't varied for this case.", "The face is one ideal slab, without steps, defects or impurities other than any that its description names, and it carries one such molecule in each cell.", "These are calculated steps on ideal slabs, and no forecast of whether or where a film grows, even where the methods agree. A rule that we built on such steps called 22 of 50 published cases of selective deposition rightly (44%), where always saying “no selectivity” gets 25.", "The Si₃N₄ slab isn't in its lowest form. The values here count from the slab as it was prepared, unless they say otherwise."], "doubts": ["This is one patch of 1.2 nm² of one glass, whose sites differ from each other and from other patches'. Its top has tetrahedra that share an edge, which may be unusually reactive."], "binding": {"value": {"quantity": "adsorption energy, which is negative where it binds. With its sign turned it's the barrier to desorption, if none lies in the way of adsorption", "eV": {"r²SCAN+rVV10": -0.85, "HSE06-D3(BJ)": -1.04, "optB88-vdW": -0.89, "rev-vdW-DF2": -0.8, "ωB97M-V": -0.89, "r²SCAN+rVV10 on a finer k-mesh": -0.85}, "agreement": "The slab's 5 methods with dispersion agree on the sign, and span 0.24 eV, or 28% of r²SCAN+rVV10's value."}, "relaxed_poses_above_the_lowest_in_r²SCAN+rVV10_eV": "0.00, 0.21, 0.22, 0.30, 0.30, 0.50. These are the relaxations' own energies, before any search for a lower magnetic state.", "held_by": "1 bond between its Si and the face's N and 1 hydrogen bond between its Cl and the face's H", "shortest_distances_Å": {"its Si to the face's N": 2.11, "its Cl to the face's H": 2.45}, "its_most_stretched_bond": "Si–Cl, by 9%", "states": {"the surface alone": {"bonded_neighbours_Å": {"Si63": "N97 1.72, N66 1.75, N53 1.77, N45 1.77", "N97": "H98 1.01, H99 1.01, Si63 1.72"}, "bader_charges_e": {"Si63": 3.2, "N97": -1.57}, "gap_eV": {"r²SCAN+rVV10": 3.77, "HSE06-D3(BJ)": 4.4}, "band_edges_from_the_vacuum_eV": {"r²SCAN+rVV10": {"highest_filled": -4.53, "lowest_empty": -0.76}, "HSE06-D3(BJ)": {"highest_filled": -5.15, "lowest_empty": -0.75}}, "dipole_e_Å": 0.48}, "the free molecule": {"bonded_neighbours_Å": {"Si106": "H107 1.48, H109 1.48, H108 1.48, Cl110 2.05", "Cl110": "Si106 2.05"}, "bader_charges_e": {"Si106": 2.84, "Cl110": -0.79}, "homo_lumo_gap_eV": {"r²SCAN+rVV10": 7.31, "HSE06-D3(BJ)": 7.87}}, "the bound molecule": {"bonded_neighbours_Å": {"Si63": "N66 1.73, N53 1.74, N45 1.75, N97 1.80", "N97": "H99 1.02, H98 1.02, Si63 1.80, Si106 2.11", "Si106": "H107 1.47, H109 1.48, H108 1.48, N97 2.11, Cl110 2.24", "Cl110": "Si106 2.24"}, "bader_charges_e": {"Si63": 3.19, "N97": -1.58, "Si106": 2.85, "Cl110": -0.81, "sum over the atoms from the gas": -0.05}, "gap_eV": {"r²SCAN+rVV10": 4.0, "HSE06-D3(BJ)": 4.82}, "dipole_e_Å": -0.11}}, "vibrations": {"method": "r²SCAN+rVV10, harmonic, with imaginary wavenumbers written as negative", "moving_atoms": "H5ClNSi", "zero_point_energy_less_the_reactants_eV": 0.1, "wavenumbers_per_cm": [3487, 3404, 2298, 2225, 2198, 1544, 1049, 1023, 995, 947, 916, 834, 825, 599, 559, 378, 330, 214, 199, 179, 137, 95, 73, 59]}, "positions_Å": "N45 2.31 5.35 11.28; N53 -0.21 4.12 11.85; Si63 1.46 4.24 12.33; N66 2.24 2.71 12.57; N97 1.53 5.00 13.97; H98 1.11 5.93 13.91; H99 0.97 4.45 14.62; Si106 3.39 5.21 14.95; H107 3.93 5.67 13.66; H108 3.29 3.76 15.24; H109 2.70 6.16 15.84; Cl110 5.37 5.41 15.98"}, "reactions": [{"sort": "exchange of its Cl with the face's N–H", "equation": "N–H* + SiH₃Cl → N–SiH₃* + HCl", "reacting_bonds": {"where_the_path's_search_began": "at an NH₂ bonded to one Si, with the proton brought to an NH₂ bonded to one Si", "bonds_to_form": ["Si106–N97"], "bonds_to_break": ["N97–H99", "Si106–Cl110"], "pairs_that_the_search_drew_together": ["H99–Cl110", "H99–N103"]}, "outcome": "Two saddles were found on the path.", "values": [{"quantity": "barrier, from the bound molecule to the highest saddle", "eV": {"r²SCAN+rVV10": 0.68, "HSE06-D3(BJ)": 0.69, "optB88-vdW": 0.67, "rev-vdW-DF2": 0.66, "ωB97M-V": 0.7, "r²SCAN+rVV10 on a finer k-mesh": 0.68}, "agreement": "The slab's 5 methods with dispersion span 0.04 eV, or 6% of r²SCAN+rVV10's value."}, {"quantity": "energy of the highest saddle, from the reactants apart", "eV": {"r²SCAN+rVV10": -0.18, "HSE06-D3(BJ)": -0.35, "optB88-vdW": -0.22, "rev-vdW-DF2": -0.15, "ωB97M-V": -0.19, "r²SCAN+rVV10 on a finer k-mesh": -0.18}, "agreement": "The slab's 5 methods with dispersion agree on the sign, and span 0.20 eV, or 111% of r²SCAN+rVV10's value."}, {"quantity": "reaction energy with all the products on the surface, from the reactants apart", "eV": {"r²SCAN+rVV10": -0.91, "HSE06-D3(BJ)": -1.06, "optB88-vdW": -0.94, "rev-vdW-DF2": -0.87, "ωB97M-V": -0.82, "r²SCAN+rVV10 on a finer k-mesh": -0.9}, "agreement": "The slab's 5 methods with dispersion agree on the sign, and span 0.24 eV, or 26% of r²SCAN+rVV10's value."}, {"quantity": "reaction energy with the by-product in the gas, from the reactants apart", "eV": {"r²SCAN+rVV10": 0.21, "HSE06-D3(BJ)": 0.09, "optB88-vdW": 0.12, "rev-vdW-DF2": 0.18, "ωB97M-V": 0.13, "r²SCAN+rVV10 on a finer k-mesh": 0.21}, "agreement": "The slab's 5 methods with dispersion agree on the sign, and span 0.12 eV, or 57% of r²SCAN+rVV10's value."}, {"quantity": "desorption energy of the by-product, which includes the surface's relaxation afterwards, with no barrier searched for", "eV": {"r²SCAN+rVV10": 1.12, "HSE06-D3(BJ)": 1.15, "optB88-vdW": 1.07, "rev-vdW-DF2": 1.05, "ωB97M-V": 0.95, "r²SCAN+rVV10 on a finer k-mesh": 1.11}, "agreement": "The slab's 5 methods with dispersion agree on the sign, and span 0.20 eV, or 18% of r²SCAN+rVV10's value."}], "states": [{"state": "the path's start", "is": "a minimum", "energy_eV": -0.49, "lengths_Å": {"Si106–N97": 2.91, "N97–H99": 1.01, "Si106–Cl110": 2.07, "H99–Cl110": 3.35, "H99–N103": 2.6}, "bonded_neighbours_Å": {"N97": "H98 1.01, H99 1.01, Si63 1.74", "H99": "N97 1.01", "N103": "H105 1.01, H104 1.01, Si71 1.73", "Si106": "H108 1.47, H107 1.48, H109 1.49, Cl110 2.07", "Cl110": "Si106 2.07"}, "bader_charges_e": {"N97": -1.55, "H99": 0.38, "N103": -1.53, "Si106": 2.84, "Cl110": -0.8, "sum over the atoms from the gas": -0.04}, "gap_eV": {"r²SCAN+rVV10": 3.88, "HSE06-D3(BJ)": 4.58}, "dipole_e_Å": 0.24}, {"state": "saddle 1", "is": "a saddle", "energy_eV": -0.18, "lengths_Å": {"Si106–N97": 1.98, "N97–H99": 1.02, "Si106–Cl110": 2.28, "H99–Cl110": 2.72, "H99–N103": 2.56}, "angles_deg": {"H99–N97–Si106": 103, "Cl110–Si106–N97": 81}, "imaginary_wavenumber_per_cm": 195, "bonded_neighbours_Å": {"N97": "H99 1.02, H98 1.02, Si63 1.82, Si106 1.98", "H99": "N97 1.02", "N103": "H105 1.01, H104 1.01, Si71 1.73", "Si106": "H107 1.49, H109 1.50, H108 1.51, N97 1.98, Cl110 2.28", "Cl110": "Si106 2.28"}, "bader_charges_e": {"N97": -1.64, "H99": 0.41, "N103": -1.54, "Si106": 2.86, "Cl110": -0.79}, "gap_eV": {"r²SCAN+rVV10": 4.04, "HSE06-D3(BJ)": 4.89}, "dipole_e_Å": -0.29}, {"state": "intermediate 1", "is": "a minimum", "energy_eV": -0.7, "lengths_Å": {"Si106–N97": 1.8, "N97–H99": 1.05, "Si106–Cl110": 3.91, "H99–Cl110": 3.24, "H99–N103": 2.01}, "bonded_neighbours_Å": {"N97": "H99 1.05, H98 1.07, Si106 1.80, Si63 1.85", "H99": "N97 1.05", "N103": "H105 1.01, H104 1.01, Si71 1.73", "Si106": "H109 1.47, H108 1.48, H107 1.48, N97 1.80", "Cl110": "none"}, "bader_charges_e": {"N97": -1.82, "H99": 0.47, "N103": -1.58, "Si106": 2.88, "Cl110": -0.78}, "gap_eV": {"r²SCAN+rVV10": 4.04, "HSE06-D3(BJ)": 4.89}, "dipole_e_Å": -0.11}, {"state": "saddle 2", "is": "a saddle", "energy_eV": -0.5, "lengths_Å": {"Si106–N97": 1.76, "N97–H99": 1.31, "Si106–Cl110": 3.95, "H99–Cl110": 3.49, "H99–N103": 1.34}, "angles_deg": {"H99–N97–Si106": 108, "Cl110–Si106–N97": 49}, "imaginary_wavenumber_per_cm": 1066, "bonded_neighbours_Å": {"N97": "H98 1.05, H99 1.31, Si106 1.76, Si63 1.80", "H99": "N97 1.31, N103 1.34", "N103": "H104 1.01, H105 1.02, H99 1.34, Si71 1.79", "Si106": "H109 1.48, H108 1.48, H107 1.49, N97 1.76", "Cl110": "none"}, "bader_charges_e": {"N97": -1.95, "H99": 0.5, "N103": -1.5, "Si106": 2.89, "Cl110": -0.79}, "gap_eV": {"r²SCAN+rVV10": 4.04, "HSE06-D3(BJ)": 4.88}, "dipole_e_Å": -0.15}, {"state": "the path's end", "is": "a minimum", "energy_eV": -0.91, "lengths_Å": {"Si106–N97": 1.71, "N97–H99": 2.85, "Si106–Cl110": 4.12, "H99–Cl110": 4.33, "H99–N103": 1.02}, "bonded_neighbours_Å": {"N97": "H98 1.03, Si106 1.71, Si63 1.71", "H99": "N103 1.02", "N103": "H104 1.02, H99 1.02, H105 1.10, Si71 1.83", "Si106": "H109 1.48, H108 1.49, H107 1.50, N97 1.71", "Cl110": "none"}, "bader_charges_e": {"N97": -2.08, "H99": 0.44, "N103": -1.43, "Si106": 2.91, "Cl110": -0.8}, "gap_eV": {"r²SCAN+rVV10": 4.0, "HSE06-D3(BJ)": 4.86}, "dipole_e_Å": -0.23}, {"state": "the surface after the step", "is": "a minimum", "lengths_Å": {"Si106–N97": 1.72}, "bonded_neighbours_Å": {"N97": "H98 1.01, Si106 1.72, Si63 1.74", "N103": "H104 1.01, H105 1.01, Si71 1.72", "Si106": "H107 1.49, H109 1.49, H108 1.50, N97 1.72"}, "bader_charges_e": {"N97": -1.99, "N103": -1.54, "Si106": 2.91}, "gap_eV": {"r²SCAN+rVV10": 3.9, "HSE06-D3(BJ)": 4.59}, "band_edges_from_the_vacuum_eV": {"r²SCAN+rVV10": {"highest_filled": -4.78, "lowest_empty": -0.89}, "HSE06-D3(BJ)": {"highest_filled": -5.4, "lowest_empty": -0.82}}, "dipole_e_Å": 0.31}, {"state": "the leaving gas", "is": "a molecule of HCl", "lengths_Å": {"H99–Cl110": 1.28}, "bonded_neighbours_Å": {"H99": "Cl110 1.28", "Cl110": "H99 1.28"}, "bader_charges_e": {"H99": 0.29, "Cl110": -0.29}, "homo_lumo_gap_eV": {"r²SCAN+rVV10": 7.77, "HSE06-D3(BJ)": 8.29}}], "vibrations_at_its_top": {"method": "r²SCAN+rVV10, harmonic, with imaginary wavenumbers written as negative", "moving_atoms": "H5ClNSi", "zero_point_energy_less_the_reactants_eV": 0.08, "wavenumbers_per_cm": [3454, 3389, 2192, 2134, 2055, 1533, 1185, 1104, 1066, 962, 896, 853, 724, 609, 538, 499, 304, 179, 156, 135, 96, 67, 51, -196]}, "positions_Å": {"saddle 1": "Si63 1.46 4.24 12.32; Si71 1.28 1.42 13.23; N97 1.47 5.05 13.95; H98 0.97 5.94 13.87; H99 0.92 4.50 14.62; N103 0.82 1.95 14.81; H104 1.61 2.04 15.44; H105 0.13 1.36 15.26; Si106 3.13 5.44 14.96; H107 3.29 4.17 15.71; H108 3.87 5.18 13.67; H109 4.11 6.46 15.45; Cl110 1.64 6.48 16.34", "the surface after the step": "Si63 1.44 4.26 12.38; Si71 1.27 1.40 13.25; N97 1.45 4.99 13.96; H98 0.96 5.87 13.97; N103 0.74 1.77 14.84; H104 1.48 1.82 15.52; H105 0.03 1.13 15.18; Si106 2.79 4.95 15.03; H107 2.99 3.61 15.64; H108 4.10 5.31 14.40; H109 2.55 5.93 16.12"}, "notes_on_the_results": {"doubts": ["At its path's end the HCl has given its proton to another atom, so its desorption energy includes its forming again."]}}, {"sort": "exchange of its H with the face's N–H", "equation": "N–H* + SiH₃Cl → N–SiH₂Cl* + H₂", "reacting_bonds": {"where_the_path's_search_began": "at an NH bonded to two Si, with that group's own hydrogen", "bonds_to_form": ["H90–H107", "Si106–N72"], "bonds_to_break": ["N72–H90", "Si106–H107"]}, "outcome": "Two saddles were found on the path.", "doubts": ["Some of these results are doubtful; see the notes after them."], "values": [{"quantity": "barrier, from the bound molecule to the highest saddle", "eV": {"r²SCAN+rVV10": 1.54, "HSE06-D3(BJ)": 1.6, "optB88-vdW": 1.59, "rev-vdW-DF2": 1.54, "ωB97M-V": 1.73, "r²SCAN+rVV10 on a finer k-mesh": 1.54}, "agreement": "The slab's 5 methods with dispersion span 0.19 eV, or 12% of r²SCAN+rVV10's value."}, {"quantity": "energy of the highest saddle, from the reactants apart", "eV": {"r²SCAN+rVV10": 0.69, "HSE06-D3(BJ)": 0.56, "optB88-vdW": 0.7, "rev-vdW-DF2": 0.74, "ωB97M-V": 0.84, "r²SCAN+rVV10 on a finer k-mesh": 0.69}, "agreement": "The slab's 5 methods with dispersion agree on the sign, and span 0.28 eV, or 41% of r²SCAN+rVV10's value."}, {"quantity": "reaction energy with all the products on the surface, from the reactants apart", "eV": {"r²SCAN+rVV10": -1.16, "HSE06-D3(BJ)": -1.26, "optB88-vdW": -1.27, "rev-vdW-DF2": -1.14, "ωB97M-V": -1.2, "r²SCAN+rVV10 on a finer k-mesh": -1.16}, "agreement": "The slab's 5 methods with dispersion agree on the sign, and span 0.13 eV, or 11% of r²SCAN+rVV10's value."}, {"quantity": "reaction energy with the by-product in the gas, from the reactants apart", "eV": {"r²SCAN+rVV10": -1.07, "HSE06-D3(BJ)": -1.14, "optB88-vdW": -1.14, "rev-vdW-DF2": -1.04, "ωB97M-V": -1.08, "r²SCAN+rVV10 on a finer k-mesh": -1.06}, "agreement": "The slab's 5 methods with dispersion agree on the sign, and span 0.10 eV, or 9% of r²SCAN+rVV10's value."}, {"quantity": "desorption energy of the by-product, which includes the surface's relaxation afterwards, with no barrier searched for", "eV": {"r²SCAN+rVV10": 0.09, "HSE06-D3(BJ)": 0.12, "optB88-vdW": 0.13, "rev-vdW-DF2": 0.1, "ωB97M-V": 0.11, "r²SCAN+rVV10 on a finer k-mesh": 0.09}, "agreement": "The slab's 5 methods with dispersion agree on the sign, and span 0.04 eV, about a value near zero."}], "states": [{"state": "saddle 2", "is": "a saddle", "energy_eV": 0.69, "lengths_Å": {"H90–H107": 1.11, "Si106–N72": 1.78, "N72–H90": 1.27, "Si106–H107": 1.75}, "angles_deg": {"N72–H90–H107": 139, "Si106–H107–H90": 72, "H90–N72–Si106": 69, "H107–Si106–N72": 78}, "imaginary_wavenumber_per_cm": 1373, "bonded_neighbours_Å": {"N72": "H90 1.27, Si106 1.78, Si69 1.81, Si59 1.81", "H90": "N72 1.27, Si106 1.77", "Si106": "H109 1.47, H108 1.47, H107 1.75, H90 1.77, N72 1.78, Cl110 2.24", "H107": "Si106 1.75"}, "bader_charges_e": {"N72": -2.2, "H90": 0.35, "Si106": 2.92, "H107": -0.55}, "gap_eV": {"r²SCAN+rVV10": 3.97, "HSE06-D3(BJ)": 4.76}, "dipole_e_Å": -0.01}, {"state": "the path's end", "is": "a minimum", "energy_eV": -1.16, "lengths_Å": {"H90–H107": 0.75, "Si106–N72": 1.67, "N72–H90": 3.64, "Si106–H107": 3.81}, "bonded_neighbours_Å": {"N72": "Si106 1.67, Si69 1.76, Si59 1.78", "H90": "H107 0.75", "Si106": "H108 1.48, H109 1.48, N72 1.67, Cl110 2.10", "H107": "H90 0.75"}, "bader_charges_e": {"N72": -2.39, "H90": 0.03, "Si106": 2.97, "H107": -0.04}, "gap_eV": {"r²SCAN+rVV10": 3.96, "HSE06-D3(BJ)": 4.71}, "dipole_e_Å": 0.2}, {"state": "the surface after the step", "is": "a minimum", "lengths_Å": {"Si106–N72": 1.67}, "bonded_neighbours_Å": {"N72": "Si106 1.67, Si69 1.76, Si59 1.78", "Si106": "H108 1.48, H109 1.48, N72 1.67, Cl110 2.10"}, "bader_charges_e": {"N72": -2.39, "Si106": 2.97}, "gap_eV": {"r²SCAN+rVV10": 3.92, "HSE06-D3(BJ)": 4.65}, "band_edges_from_the_vacuum_eV": {"r²SCAN+rVV10": {"highest_filled": -4.93, "lowest_empty": -1.02}, "HSE06-D3(BJ)": {"highest_filled": -5.55, "lowest_empty": -0.9}}, "dipole_e_Å": 0.22}], "notes_on_the_results": {"doubts": ["By intermediate 1, Si106–Cl110 parted too. The energies include that."]}}], "rates": {"about": "Rates are by transition-state theory, from each named method's energies on r²SCAN+rVV10's structures, with a value for each temperature. The spread is the range of the methods' logarithms. rev-vdW-DF2 and optB88-vdW are close kin, so their agreement shows little. Gases are ideal, with their translation, rigid rotation, symmetry number and spin. Calculated vibrations are r²SCAN+rVV10's harmonic ones, of the whole molecule and of the surface's light atoms that it engages. A small imaginary one counts as real, and any under 50 cm⁻¹ is raised to that. Estimated vibrations come from a rule of ours, which turns a gas's rigid motions into soft vibrations and is fitted to calculated ones, so their prefactors are only typical ones. On 919 calculated states, most of them outside that fit, it misses the free energy's thermal part by 12% on average (about 13-fold in a rate at 280 °C), and by far more with bulky ligands, so it's shifted to match a like calculated state where there is one. Every site is taken to cover 0.2 nm², to match the calculated one, to ignore its neighbours and to trap each molecule that strikes it while it's empty. Desorption follows from that by detailed balance. “At once” marks a constant over kT/h, about 10¹³ s⁻¹, where this theory fails and no spread is given. A reaction's rate is how fast an unreacted site is converted for good, if that were its only reaction. A product can fall back until its by-product leaves, or until a further step uses it up, which is assumed to take a second. Only the time that a site spends unreacted is counted, so a rate can exceed that step's. The rate includes the wait for a molecule, so it can't exceed the collisions, and methods that all reach that limit may still differ on the barrier. Tunnelling, other conformers and a weakly bound molecule's free gliding are left out, so the spread isn't the whole error. These are single steps on an ideal face, and not rates of growth.", "celsius": [150, 250, 350, 450], "gas_pressure_Pa": 10, "log10_collisions_with_a_site_per_second": [4.5, 4.5, 4.4, 4.4], "the_whole_molecule": {"vibrations": "calculated", "entropy_of_adsorption_J_per_mol_K_at_250_C_and_1_bar": -167, "desorption": {"log10_prefactor_per_second_at_250_C": 17.0, "arrhenius_activation_energy_eV_at_250_C": {"r²SCAN+rVV10": 0.71, "rev-vdW-DF2": 0.66, "optB88-vdW": 0.75, "HSE06-D3(BJ)": 0.9, "ωB97M-V": 0.75}, "log10_rate_constant_per_second": {"r²SCAN+rVV10": [8.5, 10.1, 11.2, 12.0], "rev-vdW-DF2": [9.1, 10.6, 11.6, 12.3], "optB88-vdW": [8.0, 9.7, 10.9, 11.7], "HSE06-D3(BJ)": [6.2, 8.3, 9.7, 10.7], "ωB97M-V": [8.0, 9.8, 10.9, 11.7], "spread": [2.9, 2.3, 1.9, 1.6]}}, "log10_share_of_sites_taken_if_it_did_not_react": {"r²SCAN+rVV10": [-4.0, -5.6, -6.8, -7.6], "rev-vdW-DF2": [-4.6, -6.1, -7.2, -7.9], "optB88-vdW": [-3.5, -5.3, -6.5, -7.3], "HSE06-D3(BJ)": [-1.8, -3.9, -5.3, -6.3], "ωB97M-V": [-3.5, -5.3, -6.5, -7.3], "spread": [2.8, 2.2, 1.9, 1.6]}}, "reactions": [{"equation": "N–H* + SiH₃Cl → N–SiH₃* + HCl", "vibrations": "calculated", "over_its_transition_state_from_the_bound_molecule": {"log10_prefactor_per_second_at_250_C": 12.9, "arrhenius_activation_energy_eV_at_250_C": {"r²SCAN+rVV10": 0.66, "rev-vdW-DF2": 0.64, "optB88-vdW": 0.66, "HSE06-D3(BJ)": 0.68, "ωB97M-V": 0.69}, "log10_rate_constant_per_second": {"r²SCAN+rVV10": [5.0, 6.5, 7.6, 8.3], "rev-vdW-DF2": [5.3, 6.7, 7.7, 8.4], "optB88-vdW": [5.1, 6.6, 7.6, 8.3], "HSE06-D3(BJ)": [4.8, 6.4, 7.4, 8.2], "ωB97M-V": [4.7, 6.3, 7.4, 8.1], "spread": [0.6, 0.4, 0.3, 0.3]}}, "log10_reverse_rate_constant_per_second": {"r²SCAN+rVV10": [3.7, 5.5, 6.7, 7.6], "rev-vdW-DF2": [3.7, 5.5, 6.7, 7.6], "optB88-vdW": [3.7, 5.5, 6.7, 7.6], "HSE06-D3(BJ)": [3.8, 5.6, 6.8, 7.7], "ωB97M-V": [4.9, 6.4, 7.5, 8.3], "spread": [1.2, 0.9, 0.8, 0.7]}, "desorption_of_its_by_product": {"log10_prefactor_per_second_at_250_C": 16.4, "arrhenius_activation_energy_eV_at_250_C": {"r²SCAN+rVV10": 0.98, "rev-vdW-DF2": 0.92, "optB88-vdW": 0.93, "HSE06-D3(BJ)": 1.02, "ωB97M-V": 0.82}, "log10_rate_constant_per_second": {"r²SCAN+rVV10": [4.7, 6.9, 8.4, 9.5], "rev-vdW-DF2": [5.4, 7.5, 9.0, 10.0], "optB88-vdW": [5.3, 7.4, 8.8, 9.9], "HSE06-D3(BJ)": [4.3, 6.6, 8.2, 9.3], "ωB97M-V": [6.7, 8.5, 9.8, 10.7], "spread": [2.4, 1.9, 1.6, 1.4]}}, "log10_chance_that_a_colliding_molecule_reacts_before_it_leaves": {"r²SCAN+rVV10": [-3.5, -3.6, -3.6, -3.7], "rev-vdW-DF2": [-3.8, -3.9, -3.9, -3.9], "optB88-vdW": [-3.0, -3.2, -3.3, -3.4], "HSE06-D3(BJ)": [-1.6, -2.0, -2.3, -2.5], "ωB97M-V": [-3.3, -3.5, -3.6, -3.6], "spread": [2.2, 1.9, 1.6, 1.4]}, "log10_rate_per_site_per_second_if_it_were_the_only_reaction": {"r²SCAN+rVV10": [1.0, 0.9, 0.8, 0.7], "rev-vdW-DF2": [0.7, 0.6, 0.5, 0.5], "optB88-vdW": [1.5, 1.3, 1.1, 1.0], "HSE06-D3(BJ)": [2.9, 2.5, 2.1, 1.9], "ωB97M-V": [1.2, 1.0, 0.9, 0.8], "spread": [2.2, 1.9, 1.6, 1.4]}}, {"equation": "N–H* + SiH₃Cl → N–SiH₂Cl* + H₂", "vibrations": "calculated and estimated", "over_its_transition_state_from_the_bound_molecule": {"log10_prefactor_per_second_at_250_C": 12.9, "log10_rate_constant_per_second": {"r²SCAN+rVV10": [-4.0, -0.8, 1.4, 3.0], "rev-vdW-DF2": [-4.0, -0.7, 1.5, 3.0], "optB88-vdW": [-4.5, -1.2, 1.1, 2.7], "HSE06-D3(BJ)": [-4.7, -1.3, 0.9, 2.6], "ωB97M-V": [-6.3, -2.6, -0.1, 1.7], "spread": [2.3, 1.9, 1.6, 1.3]}}, "log10_rate_per_site_per_second_if_it_were_the_only_reaction": {"r²SCAN+rVV10": [-8.0, -6.4, -5.4, -4.6], "rev-vdW-DF2": [-8.5, -6.9, -5.7, -4.9], "optB88-vdW": [-8.1, -6.5, -5.4, -4.6], "HSE06-D3(BJ)": [-6.5, -5.2, -4.3, -3.7], "ωB97M-V": [-9.8, -7.9, -6.6, -5.7], "spread": [3.3, 2.7, 2.3, 2.0]}}]}, "run_times": ["placing of the adsorbate's starts, by geometry alone: 3 s on 4 vCPUs (AMD EPYC).", "relaxations with a learned potential, and not DFT, 2 runs (110 atoms): 1 to 24 s each on one shared H100.", "anneals by molecular dynamics, and relaxations with a learned potential, and not DFT, 3 runs (108 to 110 atoms): 12 to 45 s each on one shared H100.", "search for poses with the learned potential PET-MAD-S 1.6.0 and D3 (110 atoms): 1,368 s on 16 vCPUs (AMD EPYC).", "r²SCAN+rVV10 relaxation, with the learned potential PET-MAD choosing the steps, 13 runs (105 to 110 atoms): 28 to 141 s each on 16 vCPUs (AMD EPYC, Intel Xeon).", "r²SCAN+rVV10 single point, with a search for lower electronic states, 20 runs (105 to 110 atoms): 34 to 179 s each on 16 vCPUs (AMD EPYC, Intel Xeon).", "r²SCAN+rVV10 relaxation of a molecule in the DFT code, with the learned potential PET-MAD choosing the steps, 3 runs (2 to 5 atoms): 18 to 52 s each on 8 vCPUs (Intel Xeon).", "r²SCAN+rVV10 single point of a molecule in the DFT code, with a search for lower electronic states, 6 runs (2 to 5 atoms): 24 to 47 s each on 8 vCPUs (Intel Xeon).", "search for the step's paths with the learned potential PET-MAD and D3(BJ), 2 runs (110 atoms): 4,167 to 4,980 s each on 16 vCPUs (Intel Xeon).", "first guesses at the step's saddles with the learned potential PET-MAD and D3(BJ), 2 runs (110 atoms): 459 to 471 s each on 16 vCPUs (Intel Xeon).", "searches for saddles and their ends with a learned potential, and not DFT, 6 runs (110 atoms): 18 to 134 s each on one shared H100.", "turning groups about their bonds, with no energies, 2 runs: 2 s each on 4 vCPUs (AMD EPYC).", "checks of the proposed structures with the learned potential PET-MAD and D3(BJ), 2 runs (110 atoms): 314 to 2,268 s each on 8 vCPUs (AMD EPYC).", "r²SCAN+rVV10 search for saddles and their ends in the DFT code, with the learned potential PET-MAD choosing the steps, 2 runs (110 atoms): 449 to 1,039 s each on 32 vCPUs (AMD EPYC, Intel Xeon).", "rev-vdW-DF2 single point of a molecule in the DFT code, with a search for lower electronic states, 3 runs (2 to 5 atoms): 13 to 33 s each on 8 vCPUs (Intel Xeon).", "optB88-vdW single point of a molecule in the DFT code, with a search for lower electronic states, 3 runs (2 to 5 atoms): 15 to 33 s each on 8 vCPUs (Intel Xeon).", "HSE06-D3(BJ) single point of a molecule in the DFT code, with a search for lower electronic states, 3 runs (2 to 5 atoms): 14 to 35 s each on 8 vCPUs (Intel Xeon).", "ωB97M-V single point of a molecule in the DFT code, with a search for lower electronic states, 3 runs (2 to 5 atoms): 44 to 74 s each on 8 vCPUs (Intel Xeon).", "rev-vdW-DF2 single point, with a search for lower electronic states, 2 runs (105 to 110 atoms): 24 to 65 s each on 16 vCPUs (AMD EPYC, Intel Xeon).", "optB88-vdW single point, with a search for lower electronic states, 2 runs (105 to 110 atoms): 23 to 47 s each on 16 vCPUs (AMD EPYC, Intel Xeon).", "HSE06-D3(BJ) single point, with a search for lower electronic states (105 atoms): 13 s on one H200.", "ωB97M-V single point, with a search for lower electronic states (105 atoms): 25 s on one H200.", "rev-vdW-DF2 single points on 6 structures in the DFT code, with a search for lower electronic states, 2 runs (110 atoms): 142 to 177 s each on 16 vCPUs (AMD EPYC).", "optB88-vdW single points on 6 structures in the DFT code, with a search for lower electronic states, 2 runs (110 atoms): 181 to 378 s each on 16 vCPUs (AMD EPYC, Intel Xeon).", "HSE06-D3(BJ) single points on 6 structures in the DFT code, with a search for lower electronic states, 2 runs (110 atoms): 756 to 1,327 s each on 16 vCPUs (AMD EPYC, Intel Xeon).", "ωB97M-V single points on 6 structures in the DFT code, with a search for lower electronic states, 2 runs (110 atoms): 2,540 to 5,115 s each on 16 vCPUs (AMD EPYC, Intel Xeon).", "r²SCAN+rVV10 single points on 6 structures in the DFT code, with a search for lower electronic states, 2 runs (110 atoms): 562 to 1,172 s each on 16 vCPUs (AMD EPYC, Intel Xeon).", "r²SCAN+rVV10 search for saddles and their ends in the DFT code, with the learned potential PET-MAD choosing the steps, 2 runs (110 atoms): 604 to 647 s each on 16 vCPUs (AMD EPYC).", "r²SCAN+rVV10 force constants by finite differences in the DFT code, 6 runs (105 to 110 atoms): 101 to 705 s each on 16 vCPUs (AMD EPYC, Intel Xeon).", "r²SCAN+rVV10 force constants by finite differences in the DFT code, 2 runs (2 to 5 atoms): 33 to 81 s each on 8 vCPUs (AMD EPYC).", "HSE06-D3(BJ) single point, with a search for lower electronic states (110 atoms): 162 s on 16 vCPUs (AMD EPYC).", "ωB97M-V single point, with a search for lower electronic states (110 atoms): 544 s on 16 vCPUs (AMD EPYC)."]}